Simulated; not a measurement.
{"formula": "La2Cu(SeO3)4", "space_group": "P2_1/c", "property": "infrared spectrum", "method": {"name": "r²SCAN, from the harmonic vibrations at Γ and the Born charges, with those charges from Berry phases, and with the electronic permittivity in HSE06", "program": "dft", "known_error": "In our tests of r²SCAN on 200 measured infrared and Raman lines of 41 crystals, half of the frequencies were within 1.6% and nine in ten within 7%, soft ones worst, but no intensity was compared with a measurement; none of those tests was on a magnet."}, "notes": ["In our tests HSE06's electronic permittivity was 5% below the measured one in MnO, and 7 to 25% below PBEsol+U's in four oxides.", "By symmetry, the optical modes are 27Ag + 27Bg, seen in Raman spectra alone; and 29Au + 28Bu, seen in infrared spectra alone.", "Only a few kinds of bond are examined in naming a mode's motion, so it may also stretch others.", "The lines are at their harmonic, transverse frequencies. Stability away from Γ wasn't calculated. Intensities are areas, averaged over directions and for a mole of the formula as it's written. A relative one has the largest as 100, and is null where symmetry forbids the line. Brackets give the direction of the field that is absorbed. Only the main shares of the kinetic energy are given.", "The remaining notes are on the crystal's structure and ground state.", "r²SCAN can choose the wrong magnetic order, or give one to a crystal that really has none."], "caution": "The crystal's structure or ground state is in some doubt; see the notes after the results.", "values": {"infrared_active_lines": 57, "strongest_line_cm-1": 653, "its_intensity_km_per_mol": 1618, "total_intensity_km_per_mol": 11044, "highest_polar_longitudinal_frequency_cm-1": 849, "lines": [{"frequency_cm-1": 29, "symmetry": "Au (∥ b)", "relative_intensity": 0, "raman_active": false, "kinetic_energy": "O 32%, Se 28%, Cu 26%"}, {"frequency_cm-1": 49, "symmetry": "Bu (⊥ b)", "relative_intensity": 0, "raman_active": false, "kinetic_energy": "O 42%, Se 35%, Cu 20%"}, {"frequency_cm-1": 49, "symmetry": "Bg", "relative_intensity": null, "raman_active": true, "kinetic_energy": "O 62%, Se 38%", "motion": "turns SeO₃ groups"}, {"frequency_cm-1": 55, "symmetry": "Ag", "relative_intensity": null, "raman_active": true, "kinetic_energy": "O 40%, Se 30%, La 30%"}, {"frequency_cm-1": 61, "symmetry": "Ag", "relative_intensity": null, "raman_active": true, "kinetic_energy": "O 48%, Se 32%, La 20%"}, {"frequency_cm-1": 67, "symmetry": "Au (∥ b)", "relative_intensity": 2, "raman_active": false, "kinetic_energy": "La 39%, O 35%, Se 20%"}, {"frequency_cm-1": 69, "symmetry": "Bg", "relative_intensity": null, "raman_active": true, "kinetic_energy": "La 68%, Se 20%"}, {"frequency_cm-1": 80, "symmetry": "Bu (⊥ b)", "relative_intensity": 0, "raman_active": false, "kinetic_energy": "Se 47%, O 26%, Cu 19%", "motion": "shifts SeO₃ groups"}, {"frequency_cm-1": 83, "symmetry": "Ag", "relative_intensity": null, "raman_active": true, "kinetic_energy": "La 46%, Se 30%, O 24%"}, {"frequency_cm-1": 84, "symmetry": "Bg", "relative_intensity": null, "raman_active": true, "kinetic_energy": "O 40%, Se 37%, La 23%"}, {"frequency_cm-1": 92, "symmetry": "Au (∥ b)", "relative_intensity": 0, "raman_active": false, "kinetic_energy": "O 41%, Se 28%, Cu 19%"}, {"frequency_cm-1": 93, "symmetry": "Bu (⊥ b)", "relative_intensity": 1, "raman_active": false, "kinetic_energy": "Se 35%, O 32%, Cu 24%", "motion": "shifts SeO₃ groups"}, {"frequency_cm-1": 94, "symmetry": "Ag", "relative_intensity": null, "raman_active": true, "kinetic_energy": "Se 45%, La 33%, O 23%", "motion": "shifts SeO₃ groups"}, {"frequency_cm-1": 101, "symmetry": "Ag", "relative_intensity": null, "raman_active": true, "kinetic_energy": "La 55%, Se 23%, O 22%"}, {"frequency_cm-1": 109, "symmetry": "Bu (⊥ b)", "relative_intensity": 2, "raman_active": false, "kinetic_energy": "Se 48%, La 36%, O 15%", "motion": "shifts SeO₃ groups"}, {"frequency_cm-1": 110, "symmetry": "Au (∥ b)", "relative_intensity": 0, "raman_active": false, "kinetic_energy": "La 43%, Se 24%, O 18%"}, {"frequency_cm-1": 110, "symmetry": "Bg", "relative_intensity": null, "raman_active": true, "kinetic_energy": "O 57%, Se 42%", "motion": "shifts SeO₃ groups"}, {"frequency_cm-1": 120, "symmetry": "Au (∥ b)", "relative_intensity": 0, "raman_active": false, "kinetic_energy": "Se 48%, O 34%", "motion": "shifts SeO₃ groups"}, {"frequency_cm-1": 123, "symmetry": "Bg", "relative_intensity": null, "raman_active": true, "kinetic_energy": "Se 44%, La 33%, O 23%"}, {"frequency_cm-1": 125, "symmetry": "Au (∥ b)", "relative_intensity": 0, "raman_active": false, "kinetic_energy": "La 56%, Se 17%, O 16%"}, {"frequency_cm-1": 128, "symmetry": "Ag", "relative_intensity": null, "raman_active": true, "kinetic_energy": "O 48%, Se 39%"}, {"frequency_cm-1": 132, "symmetry": "Ag", "relative_intensity": null, "raman_active": true, "kinetic_energy": "O 50%, Se 38%"}, {"frequency_cm-1": 135, "symmetry": "Ag", "relative_intensity": null, "raman_active": true, "kinetic_energy": "O 51%, La 25%, Se 24%"}, {"frequency_cm-1": 136, "symmetry": "Bu (⊥ b)", "relative_intensity": 21, "raman_active": false, "kinetic_energy": "La 47%, O 25%, Se 24%"}, {"frequency_cm-1": 137, "symmetry": "Bg", "relative_intensity": null, "raman_active": true, "kinetic_energy": "O 46%, Se 42%", "motion": "shifts SeO₃ groups"}, {"frequency_cm-1": 139, "symmetry": "Bu (⊥ b)", "relative_intensity": 0, "raman_active": false, "kinetic_energy": "Se 50%, O 31%", "motion": "shifts SeO₃ groups"}, {"frequency_cm-1": 144, "symmetry": "Au (∥ b)", "relative_intensity": 2, "raman_active": false, "kinetic_energy": "O 40%, Se 37%, Cu 18%", "motion": "shifts SeO₃ groups"}, {"frequency_cm-1": 146, "symmetry": "Au (∥ b)", "relative_intensity": 13, "raman_active": false, "kinetic_energy": "La 37%, Se 36%, O 23%"}, {"frequency_cm-1": 147, "symmetry": "Bu (⊥ b)", "relative_intensity": 2, "raman_active": false, "kinetic_energy": "La 51%, O 21%, Se 20%"}, {"frequency_cm-1": 149, "symmetry": "Bg", "relative_intensity": null, "raman_active": true, "kinetic_energy": "Se 48%, O 32%, La 20%"}, {"frequency_cm-1": 153, "symmetry": "Ag", "relative_intensity": null, "raman_active": true, "kinetic_energy": "Se 40%, O 34%, La 25%"}, {"frequency_cm-1": 155, "symmetry": "Bu (⊥ b)", "relative_intensity": 2, "raman_active": false, "kinetic_energy": "O 67%, Cu 20%", "motion": "turns SeO₃ groups"}, {"frequency_cm-1": 159, "symmetry": "Au (∥ b)", "relative_intensity": 0, "raman_active": false, "kinetic_energy": "Se 45%, O 25%, Cu 23%", "motion": "shifts SeO₃ groups"}, {"frequency_cm-1": 166, "symmetry": "Bg", "relative_intensity": null, "raman_active": true, "kinetic_energy": "Se 45%, O 31%, La 24%"}, {"frequency_cm-1": 168, "symmetry": "Bg", "relative_intensity": null, "raman_active": true, "kinetic_energy": "Se 37%, O 34%, La 29%", "motion": "shifts SeO₃ groups"}, {"frequency_cm-1": 168, "symmetry": "Au (∥ b)", "relative_intensity": 10, "raman_active": false, "kinetic_energy": "O 51%, Se 19%, Cu 17%"}, {"frequency_cm-1": 170, "symmetry": "Ag", "relative_intensity": null, "raman_active": true, "kinetic_energy": "Se 62%, O 30%", "motion": "shifts SeO₃ groups"}, {"frequency_cm-1": 171, "symmetry": "Bg", "relative_intensity": null, "raman_active": true, "kinetic_energy": "O 48%, Se 26%, La 25%"}, {"frequency_cm-1": 182, "symmetry": "Ag", "relative_intensity": null, "raman_active": true, "kinetic_energy": "Se 54%, O 27%, La 18%", "motion": "shifts SeO₃ groups"}, {"frequency_cm-1": 183, "symmetry": "Bu (⊥ b)", "relative_intensity": 22, "raman_active": false, "kinetic_energy": "La 48%, O 33%, Se 19%"}, {"frequency_cm-1": 188, "symmetry": "Bg", "relative_intensity": null, "raman_active": true, "kinetic_energy": "La 52%, Se 25%, O 23%"}, {"frequency_cm-1": 188, "symmetry": "Au (∥ b)", "relative_intensity": 1, "raman_active": false, "kinetic_energy": "O 37%, Se 35%"}, {"frequency_cm-1": 194, "symmetry": "Bu (⊥ b)", "relative_intensity": 0, "raman_active": false, "kinetic_energy": "O 72%", "motion": "turns SeO₃ groups"}, {"frequency_cm-1": 206, "symmetry": "Au (∥ b)", "relative_intensity": 2, "raman_active": false, "kinetic_energy": "O 79%", "motion": "turns SeO₃ groups"}, {"frequency_cm-1": 207, "symmetry": "Bu (⊥ b)", "relative_intensity": 0, "raman_active": false, "kinetic_energy": "O 89%", "motion": "turns SeO₃ groups"}, {"frequency_cm-1": 214, "symmetry": "Bg", "relative_intensity": null, "raman_active": true, "kinetic_energy": "O 88%", "motion": "turns SeO₃ groups"}, {"frequency_cm-1": 214, "symmetry": "Au (∥ b)", "relative_intensity": 4, "raman_active": false, "kinetic_energy": "O 73%, Se 19%", "motion": "turns SeO₃ groups"}, {"frequency_cm-1": 218, "symmetry": "Ag", "relative_intensity": null, "raman_active": true, "kinetic_energy": "O 89%", "motion": "turns SeO₃ groups"}, {"frequency_cm-1": 227, "symmetry": "Ag", "relative_intensity": null, "raman_active": true, "kinetic_energy": "O 93%", "motion": "turns SeO₃ groups"}, {"frequency_cm-1": 228, "symmetry": "Bu (⊥ b)", "relative_intensity": 1, "raman_active": false, "kinetic_energy": "O 49%, Cu 34%, Se 15%"}, {"frequency_cm-1": 232, "symmetry": "Bg", "relative_intensity": null, "raman_active": true, "kinetic_energy": "O 82%, Se 16%", "motion": "turns SeO₃ groups"}, {"frequency_cm-1": 233, "symmetry": "Au (∥ b)", "relative_intensity": 0, "raman_active": false, "kinetic_energy": "O 40%, Cu 35%, Se 24%"}, {"frequency_cm-1": 235, "symmetry": "Bu (⊥ b)", "relative_intensity": 2, "raman_active": false, "kinetic_energy": "Cu 45%, O 37%, Se 16%"}, {"frequency_cm-1": 238, "symmetry": "Bg", "relative_intensity": null, "raman_active": true, "kinetic_energy": "O 83%", "motion": "turns SeO₃ groups"}, {"frequency_cm-1": 241, "symmetry": "Ag", "relative_intensity": null, "raman_active": true, "kinetic_energy": "O 85%", "motion": "turns SeO₃ groups"}, {"frequency_cm-1": 243, "symmetry": "Au (∥ b)", "relative_intensity": 1, "raman_active": false, "kinetic_energy": "O 84%, Se 16%", "motion": "turns SeO₃ groups"}, {"frequency_cm-1": 248, "symmetry": "Bu (⊥ b)", "relative_intensity": 5, "raman_active": false, "kinetic_energy": "O 76%", "motion": "turns SeO₃ groups"}, {"frequency_cm-1": 282, "symmetry": "Au (∥ b)", "relative_intensity": 2, "raman_active": false, "kinetic_energy": "O 63%, Cu 34%"}, {"frequency_cm-1": 282, "symmetry": "Bu (⊥ b)", "relative_intensity": 3, "raman_active": false, "kinetic_energy": "O 50%, Cu 34%, Se 16%"}, {"frequency_cm-1": 311, "symmetry": "Bg", "relative_intensity": null, "raman_active": true, "kinetic_energy": "O 95%", "motion": "turns SeO₃ groups"}, {"frequency_cm-1": 319, "symmetry": "Ag", "relative_intensity": null, "raman_active": true, "kinetic_energy": "O 92%", "motion": "turns SeO₃ groups"}, {"frequency_cm-1": 338, "symmetry": "Au (∥ b)", "relative_intensity": 8, "raman_active": false, "kinetic_energy": "O 74%", "motion": "bends SeO₃ groups"}, {"frequency_cm-1": 343, "symmetry": "Bu (⊥ b)", "relative_intensity": 3, "raman_active": false, "kinetic_energy": "O 79%", "motion": "bends SeO₃ groups"}, {"frequency_cm-1": 348, "symmetry": "Au (∥ b)", "relative_intensity": 15, "raman_active": false, "kinetic_energy": "O 80%"}, {"frequency_cm-1": 349, "symmetry": "Bg", "relative_intensity": null, "raman_active": true, "kinetic_energy": "O 89%", "motion": "bends SeO₃ groups"}, {"frequency_cm-1": 355, "symmetry": "Ag", "relative_intensity": null, "raman_active": true, "kinetic_energy": "O 90%", "motion": "bends SeO₃ groups"}, {"frequency_cm-1": 364, "symmetry": "Bu (⊥ b)", "relative_intensity": 30, "raman_active": false, "kinetic_energy": "O 83%"}, {"frequency_cm-1": 377, "symmetry": "Bg", "relative_intensity": null, "raman_active": true, "kinetic_energy": "O 90%", "motion": "bends SeO₃ groups"}, {"frequency_cm-1": 378, "symmetry": "Au (∥ b)", "relative_intensity": 2, "raman_active": false, "kinetic_energy": "O 88%", "motion": "bends SeO₃ groups"}, {"frequency_cm-1": 384, "symmetry": "Bu (⊥ b)", "relative_intensity": 9, "raman_active": false, "kinetic_energy": "O 89%", "motion": "bends SeO₃ groups"}, {"frequency_cm-1": 388, "symmetry": "Ag", "relative_intensity": null, "raman_active": true, "kinetic_energy": "O 94%", "motion": "bends SeO₃ groups"}, {"frequency_cm-1": 403, "symmetry": "Ag", "relative_intensity": null, "raman_active": true, "kinetic_energy": "O 86%", "motion": "bends SeO₃ groups"}, {"frequency_cm-1": 408, "symmetry": "Bu (⊥ b)", "relative_intensity": 25, "raman_active": false, "kinetic_energy": "O 88%", "motion": "bends SeO₃ groups"}, {"frequency_cm-1": 422, "symmetry": "Au (∥ b)", "relative_intensity": 0, "raman_active": false, "kinetic_energy": "O 86%", "motion": "bends SeO₃ groups"}, {"frequency_cm-1": 436, "symmetry": "Bg", "relative_intensity": null, "raman_active": true, "kinetic_energy": "O 87%", "motion": "bends SeO₃ groups"}, {"frequency_cm-1": 450, "symmetry": "Ag", "relative_intensity": null, "raman_active": true, "kinetic_energy": "O 86%", "motion": "bends SeO₃ groups"}, {"frequency_cm-1": 451, "symmetry": "Au (∥ b)", "relative_intensity": 0, "raman_active": false, "kinetic_energy": "O 90%", "motion": "bends SeO₃ groups"}, {"frequency_cm-1": 455, "symmetry": "Bg", "relative_intensity": null, "raman_active": true, "kinetic_energy": "O 85%", "motion": "bends SeO₃ groups"}, {"frequency_cm-1": 459, "symmetry": "Ag", "relative_intensity": null, "raman_active": true, "kinetic_energy": "O 86%", "motion": "bends SeO₃ groups"}, {"frequency_cm-1": 459, "symmetry": "Bu (⊥ b)", "relative_intensity": 41, "raman_active": false, "kinetic_energy": "O 81%, Se 18%", "motion": "bends SeO₃ groups"}, {"frequency_cm-1": 477, "symmetry": "Bg", "relative_intensity": null, "raman_active": true, "kinetic_energy": "O 91%", "motion": "bends SeO₃ groups"}, {"frequency_cm-1": 512, "symmetry": "Bu (⊥ b)", "relative_intensity": 2, "raman_active": false, "kinetic_energy": "O 78%, Cu 16%", "motion": "bends SeO₃ groups"}, {"frequency_cm-1": 518, "symmetry": "Ag", "relative_intensity": null, "raman_active": true, "kinetic_energy": "O 84%, Se 16%", "motion": "bends SeO₃ groups"}, {"frequency_cm-1": 519, "symmetry": "Au (∥ b)", "relative_intensity": 0, "raman_active": false, "kinetic_energy": "O 75%, Cu 19%", "motion": "bends SeO₃ groups"}, {"frequency_cm-1": 529, "symmetry": "Bg", "relative_intensity": null, "raman_active": true, "kinetic_energy": "O 87%", "motion": "bends SeO₃ groups"}, {"frequency_cm-1": 539, "symmetry": "Bu (⊥ b)", "relative_intensity": 39, "raman_active": false, "kinetic_energy": "O 75%", "motion": "bends SeO₃ groups"}, {"frequency_cm-1": 553, "symmetry": "Au (∥ b)", "relative_intensity": 4, "raman_active": false, "kinetic_energy": "O 81%", "motion": "bends SeO₃ groups"}, {"frequency_cm-1": 653, "symmetry": "Au (∥ b)", "relative_intensity": 100, "raman_active": false, "kinetic_energy": "O 82%, Se 18%", "motion": "stretches Se–O antisymmetrically"}, {"frequency_cm-1": 655, "symmetry": "Bu (⊥ b)", "relative_intensity": 28, "raman_active": false, "kinetic_energy": "O 83%, Se 17%", "motion": "stretches Se–O antisymmetrically"}, {"frequency_cm-1": 675, "symmetry": "Ag", "relative_intensity": null, "raman_active": true, "kinetic_energy": "O 85%", "motion": "stretches Se–O antisymmetrically"}, {"frequency_cm-1": 679, "symmetry": "Ag", "relative_intensity": null, "raman_active": true, "kinetic_energy": "O 86%", "motion": "stretches Se–O antisymmetrically"}, {"frequency_cm-1": 686, "symmetry": "Bu (⊥ b)", "relative_intensity": 69, "raman_active": false, "kinetic_energy": "O 89%", "motion": "stretches Se–O antisymmetrically"}, {"frequency_cm-1": 688, "symmetry": "Au (∥ b)", "relative_intensity": 18, "raman_active": false, "kinetic_energy": "O 84%, Se 15%", "motion": "stretches Se–O antisymmetrically"}, {"frequency_cm-1": 692, "symmetry": "Bg", "relative_intensity": null, "raman_active": true, "kinetic_energy": "O 83%, Se 17%", "motion": "stretches Se–O antisymmetrically"}, {"frequency_cm-1": 716, "symmetry": "Bg", "relative_intensity": null, "raman_active": true, "kinetic_energy": "O 84%, Se 15%", "motion": "stretches Se–O antisymmetrically"}, {"frequency_cm-1": 719, "symmetry": "Ag", "relative_intensity": null, "raman_active": true, "kinetic_energy": "O 83%, Se 16%", "motion": "stretches Se–O antisymmetrically"}, {"frequency_cm-1": 727, "symmetry": "Au (∥ b)", "relative_intensity": 25, "raman_active": false, "kinetic_energy": "O 83%, Se 17%", "motion": "stretches Se–O antisymmetrically"}, {"frequency_cm-1": 735, "symmetry": "Bg", "relative_intensity": null, "raman_active": true, "kinetic_energy": "O 82%, Se 18%", "motion": "stretches Se–O antisymmetrically"}, {"frequency_cm-1": 739, "symmetry": "Bu (⊥ b)", "relative_intensity": 59, "raman_active": false, "kinetic_energy": "O 83%, Se 16%", "motion": "stretches Se–O antisymmetrically"}, {"frequency_cm-1": 745, "symmetry": "Bu (⊥ b)", "relative_intensity": 66, "raman_active": false, "kinetic_energy": "O 84%, Se 16%", "motion": "stretches Se–O antisymmetrically"}, {"frequency_cm-1": 766, "symmetry": "Bg", "relative_intensity": null, "raman_active": true, "kinetic_energy": "O 85%", "motion": "stretches Se–O antisymmetrically"}, {"frequency_cm-1": 771, "symmetry": "Ag", "relative_intensity": null, "raman_active": true, "kinetic_energy": "O 86%", "motion": "stretches Se–O antisymmetrically"}, {"frequency_cm-1": 785, "symmetry": "Au (∥ b)", "relative_intensity": 4, "raman_active": false, "kinetic_energy": "O 85%, Se 15%", "motion": "stretches Se–O"}, {"frequency_cm-1": 813, "symmetry": "Ag", "relative_intensity": null, "raman_active": true, "kinetic_energy": "O 90%", "motion": "stretches Se–O symmetrically"}, {"frequency_cm-1": 815, "symmetry": "Au (∥ b)", "relative_intensity": 8, "raman_active": false, "kinetic_energy": "O 90%", "motion": "stretches Se–O symmetrically"}, {"frequency_cm-1": 818, "symmetry": "Bu (⊥ b)", "relative_intensity": 0, "raman_active": false, "kinetic_energy": "O 90%", "motion": "stretches Se–O symmetrically"}, {"frequency_cm-1": 821, "symmetry": "Bg", "relative_intensity": null, "raman_active": true, "kinetic_energy": "O 90%", "motion": "stretches Se–O symmetrically"}, {"frequency_cm-1": 825, "symmetry": "Bu (⊥ b)", "relative_intensity": 23, "raman_active": false, "kinetic_energy": "O 90%", "motion": "stretches Se–O symmetrically"}, {"frequency_cm-1": 835, "symmetry": "Bg", "relative_intensity": null, "raman_active": true, "kinetic_energy": "O 89%", "motion": "stretches Se–O"}, {"frequency_cm-1": 837, "symmetry": "Au (∥ b)", "relative_intensity": 5, "raman_active": false, "kinetic_energy": "O 87%", "motion": "stretches Se–O"}, {"frequency_cm-1": 844, "symmetry": "Ag", "relative_intensity": null, "raman_active": true, "kinetic_energy": "O 89%", "motion": "stretches Se–O"}]}, "structure": {"cell": {"a": 10.627, "b": 7.147, "c": 8.433, "beta": 110.67}, "sites": [["La", "4e", 0.4158, 0.1684, 0.2631], ["Cu", "2a", 0, 0, 0], ["Se", "4e", 0.1275, 0.171, 0.3711], ["Se", "4e", 0.311, 0.6805, 0.368], ["O", "4e", 0.056, 0.1129, 0.8303], ["O", "4e", 0.1433, 0.1281, 0.1768], ["O", "4e", 0.2934, 0.2168, 0.4696], ["O", "4e", 0.3471, 0.6152, 0.571], ["O", "4e", 0.3805, 0.5137, 0.2797], ["O", "4e", 0.4384, 0.6555, 0.9069]], "relaxed_in": "r²SCAN", "starting_structure": "a calculated one from the Materials Project"}, "ground_state": {"method": "r²SCAN", "program": "dft", "energy_above_hull_meV_per_atom": 0, "magnetic_order": "antiferromagnetic"}, "notes_on_the_results": {"notes": ["The Born charges, as means over directions and each element's atoms, are 4.32 for La, 1.89 for Cu, 2.69 for Se and −1.78 for O. A line's dipole needn't follow from the mean Born charges, since their principal values run from 0.65 to 2.67 for Cu, from 1.48 to 3.79 for Se and from −3.03 to −0.78 for O.", "The remaining notes are on the crystal's structure and ground state.", "Without a U, the gap in r²SCAN of a compound with moments on an open d shell can be several times too narrow."]}, "run_times": {"this_property": ["r²SCAN finite-difference Γ-point phonons with their ground state (38 atoms, 24 k-points, spin-polarised): 46 min on 16 vCPUs (AMD EPYC).", "r²SCAN single point with Berry-phase polarisation, 58 runs (38 atoms, 48 k-points, spin-polarised): 42 to 93 s each on 16 vCPUs (AMD EPYC), summing to 73 min.", "HSE06 single point (38 atoms, 12 k-points, spin-polarised): 1.7 min on 16 vCPUs (AMD EPYC).", "HSE06 DFPT permittivity and Born charges with their ground state (38 atoms, 12 k-points, further k-points of its own for the field's response, spin-polarised): 18 min on 32 vCPUs (AMD EPYC).", "Together these used 42 vCPU-hours."]}}